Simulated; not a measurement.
{"formula": "Zr4SnGeC2", "space_group": "P-6m2", "property": "relaxed structure and formation energy", "method": {"name": "r²SCAN", "program": "dft", "known_error": "On alloys and other crystals with few anions or none in our tests, it missed measured formation enthalpies by 0.05 eV per atom and volumes by 1.5% on average. Its competing phases and elements may have used any of our builds. Put on one zero, their energies agreed within 0.13 meV per atom in nine of ten, but about one magnetic run in fifty ended in another state."}, "notes": ["A learned potential took the relaxation's first steps, and DFT finished it. No distortion of lower symmetry was looked for, except any that an order of spins or orbitals brings, so the crystal may be unstable against one.", "The values with spin–orbit coupling rest on a further run, with no atom moved. All the others leave it out.", "The hull is built from a list of measured and predicted phases of these elements, in the same method. Most of those were relaxed by a learned potential and then loosely by DFT, which in a few left the potential's cell as it was.", "In our tests the cohesive energies of 22 transition metals missed by 0.4 eV per atom on average, and a compound carries its elements' errors in proportion.", "The states at the Fermi level are averaged over about 0.1 eV.", "A label such as Zr1 counts that element's sites, in the structure's order.", "Our list of phases has no other structure of this formula, so none was compared.", "r²SCAN puts grey tin, the reference for Sn, about 0.1 eV per atom too far below white tin, the metal (against the real difference in Mehl et al., arXiv:2010.07168). So a metal's formation energy can be about 0.1 eV too high for each Sn atom, as our fit to measured intermetallics also finds, with a wide scatter. That changes its energy above the hull only where elemental Sn is a competing phase."], "structure": {"cell": {"a": 3.362, "c": 14.15}, "sites": [["Zr", "2g", 0, 0, 0.3492], ["Zr", "2h", "1/3", "2/3", 0.1711], ["Sn", "1a", 0, 0, 0], ["Ge", "1d", "1/3", "2/3", 0.5], ["C", "2i", "2/3", "1/3", 0.2599]], "relaxed_in": "r²SCAN", "before_relaxation": {"source": "a calculated one from the Open Quantum Materials Database", "space_group": "P-6m2", "cell": {"a": 3.36, "c": 14.277}, "sites": [["Zr", "2g", 0, 0, 0.3477], ["Zr", "2h", "1/3", "2/3", 0.1701], ["Sn", "1a", 0, 0, 0], ["Ge", "1d", "1/3", "2/3", 0.5], ["C", "2i", "2/3", "1/3", 0.2583]]}}, "values": {"formation_energy_eV_per_atom": -0.891, "energy_above_hull_meV_per_atom": 41, "cohesive_energy_eV_per_atom": 6.53, "band_gap_eV": 0.0, "states_at_fermi_level_per_eV_per_atom": 0.31, "unenhanced_sommerfeld_coefficient_mJ_per_K2_per_mol_of_atoms": 0.74, "density_g_per_cm3": 6.96, "volume_Å3_per_atom": 17.31, "magnetic_order": "none", "formation_energy_with_spin_orbit_eV_per_atom": -0.892, "band_gap_with_spin_orbit_eV": 0.0, "states_at_fermi_level_with_spin_orbit_per_eV_per_atom": 0.31, "dimensions_of_bonding": 3, "is_polar": false, "nearest_neighbours_Å": {"Zr–C": 2.31, "Zr–Ge": 2.88, "Zr–Sn": 3.1}, "neighbours": {"Zr1": "3 C at 2.32 Å, 3 Ge at 2.88 Å and 9 Zr (3 at 3.18 and 6 at 3.36 Å)", "Zr2": "3 C at 2.31 Å, 3 Sn at 3.10 Å and 9 Zr (3 at 3.18 and 6 at 3.36 Å)", "Sn": "6 Zr at 3.10 Å and 6 Sn at 3.36 Å [anticuboctahedron]", "Ge": "6 Zr at 2.88 Å [distorted trigonal prism]", "C": "6 Zr (3 at 2.31 and 3 at 2.32 Å) [CZr₆ octahedron, angles 87 to 93°]"}, "shortest_distances_of_other_pairs_Å": {"Ge–Ge": 3.36}, "lowest_mixture_of_other_formulas": [{"formula": "Zr3SnC2", "space_group": "P6_3/mmc", "share_of_atoms": 0.75, "formation_energy_eV_per_atom": -0.951, "structure_is_by_analogy": true}, {"formula": "ZrGe", "space_group": "Pnma", "share_of_atoms": 0.25, "formation_energy_eV_per_atom": -0.875, "structure_is_from": "the Materials Project"}], "energy_above_that_mixture_meV_per_atom": 41}, "notes_on_the_results": {"notes": ["Through its 3 C, each Zr shares edges with 3 Zr, and corners with 9 Zr (Zr–C–Zr 93 to 180°). That count leaves out Sn and Ge.", "The formation energy is relative to ω-Zr (lower in r²SCAN than its usual form), grey Sn, diamond Ge and graphite.", "No lower state came from starting with parallel spins."]}, "run_times": {"relaxation_and_ground_state": ["The learned potential PET-MAD, first guess at the structure, which DFT may not use (8 atoms): 12 s on 4 vCPUs (AMD EPYC).", "r²SCAN single point, 5 runs (8 atoms): from 9 s (363 k-points, light settings) to 19 s (900 k-points) on 4 vCPUs (AMD EPYC), summing to 73 s.", "r²SCAN relaxation (8 atoms, 363 k-points, 4 steps): 16 s on 4 vCPUs (AMD EPYC).", "r²SCAN relaxation (8 atoms, 900 k-points, 4 steps): 10 s on 16 vCPUs (AMD EPYC).", "r²SCAN single point with band energies (8 atoms, 432 k-points, bands at 148 k-points): 24 s on 4 vCPUs (AMD EPYC).", "r²SCAN single point with density of states (8 atoms, 162 k-points, 1,296-point k-mesh for the density of states): 19 s on 4 vCPUs (AMD EPYC).", "r²SCAN+SOC single point with density of states (8 atoms, 162 k-points, 1,296-point k-mesh for the density of states): 16 s on 16 vCPUs (AMD EPYC).", "Together these used 17 vCPU-minutes."]}}